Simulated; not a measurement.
{"formula": "Y2Fe2Rh2IrB4", "space_group": "Fmmm", "property": "Mössbauer parameters", "of": {"nucleus": "193Ir"}, "method": {"name": "r²SCAN", "program": "dft", "known_error": "These runs use the DFT code's usual PAW data, as the ground state did."}, "notes": ["The hyperfine field rests on the calculated magnetic order, leaves out its orbital and dipolar parts, which can be as large, and isn't given as a value. It has hardly been tested at this nucleus, and may be several times off.", "Spin–orbit coupling is left out, which can move the gradients at and beside Ir. In our tests it moved some heavy elements' by next to nothing, and Bi's in Bi₂Se₃ by over half.", "The gradients are those of the magnetic state, whose order, uneven filling of the orbitals or slight distortion can give a site a gradient or an asymmetry that the structure's symmetry forbids.", "The remaining notes are on the crystal's structure and ground state.", "r²SCAN puts the magnetic metals Cr, Fe and Co too low in energy beside many of their compounds, so one that has been made can seem unstable, most of all where that element is among its competing phases."], "caution": "The crystal's structure or ground state is in some doubt; see the notes after the results.", "structure": {"cell": {"a": 5.239, "b": 9.581, "c": 11.06}, "sites": [["Y", "8i", 0, 0, 0.3541], ["Fe", "8f", 0.25, 0.25, 0.25], ["Rh", "8e", 0.25, 0.25, 0], ["Ir", "4a", 0, 0, 0], ["B", "16m", 0, 0.1597, 0.1408]], "relaxed_in": "r²SCAN", "starting_structure": "a calculated one from the Open Quantum Materials Database"}, "values": {"sites": {"Ir": {"isomer_shift_mm_per_s": 0.76, "quadrupole_splitting_mm_per_s": 3.46, "Vzz_1e21_V_per_m2": 22.5, "asymmetry": 0.02, "Vzz_axis": "along a", "contact_hyperfine_field_T": null}}}, "ground_state": {"method": "r²SCAN", "program": "dft", "energy_above_hull_meV_per_atom": 65, "magnetic_order": "antiferromagnetic", "kind_of_order_is_decided_in_this_method": false}, "notes_on_the_results": {"notes": ["The parameters are for atoms at rest. Velocities are for the γ ray of 73 keV. The splitting has the sign of eQVzz, for the ground level's tabulated quadrupole moment Q of +751 mb (Stone, IAEA, INDC(NDS)-0833, 2021).", "At Ir the calculation gives a contact hyperfine field of zero.", "By Löwdin's projections in the DFT code, Ir's d orbitals hold 7.85 electrons, and dxy + dx²−y² − (dxz + dyz)/2 − dz² is −0.25, with z along the axis of Vzz. These counts move charge from anions to cations, so they compare only between sites with like neighbours, and to about 0.03 electron. A positive imbalance makes Vzz more positive, but uneven p orbitals, which aren't counted, often outweigh it.", "The isomer shift is against Ir metal, from the density at the nucleus by a straight line that is fitted to the measured shifts of 7 sites. So few sites make the known error itself unsure, and five of them are complex ions, which we calculated in salts of our own choice.", "The remaining notes are on the crystal's structure and ground state.", "The magnetic order is undecided, since the lowest states are too close to rank with confidence. DFT often gives a metal weak moments that the real one lacks, so this one's may not be real."]}, "run_times": {"this_property": ["r²SCAN single point with electric field gradients (22 atoms, 686 k-points, spin-polarised): 2.5 min on 16 vCPUs (Intel Xeon).", "r²SCAN single point with electric field gradients on a coarser k-mesh as a check (22 atoms, 336 k-points, spin-polarised): 51 s on 16 vCPUs (Intel Xeon).", "r²SCAN single point (22 atoms, 384 k-points, spin-polarised): 47 s on 16 vCPUs (AMD EPYC).", "Together these used 67 vCPU-minutes."]}}